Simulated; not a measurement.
{"formula": "Sb2Se3", "space_group": "Pnma", "property": "point defect", "of": {"defect": "Te on Sb's site", "site": ["Sb", "4c", 0.0302, 0.25, 0.1709]}, "method": {"name": "HSE06 supercell at one k-point, with the atoms relaxed from where r²SCAN+rVV10 left them after a search in PBEsol, and corrected for its size, with r²SCAN+rVV10's changes of energy in a larger supercell of 120 atoms", "program": "VASP 6.6.1, with our DFT code for the band gap and the permittivities, and pydefect 0.10.1 for the correction", "known_error": "Twenty donors' levels were 0.13 eV from measured ones on average, but the eight deeper than 0.1 eV were 0.3 off and the worst 1.2; those tests had no larger supercell and no relaxation in the hybrid."}, "notes": ["Only the nearest neighbours are listed, so longer bonds may be left out. An element's sites are numbered in the order in which the structure lists them.", "The remaining notes are on the crystal's structure and ground state.", "Without spin–orbit coupling, a narrow gap in r²SCAN+rVV10 of a compound of Sb, Te, Hg or Tl can be too wide as well as too narrow."], "values": {"host_band_gap_eV": 1.45, "stable_charges": [1, -1], "transition_levels": [{"charges": "+1/-1", "above_valence_band_eV": 0.88, "below_conduction_band_eV": 0.57}]}, "structure": {"cell": {"a": 12.011, "b": 3.989, "c": 11.603}, "sites": [["Sb", "4c", 0.0302, 0.25, 0.1709], ["Sb", "4c", 0.3552, 0.25, 0.9615], ["Se", "4c", 0.0531, 0.25, 0.6287], ["Se", "4c", 0.2104, 0.25, 0.306], ["Se", "4c", 0.3721, 0.25, 0.5542]], "relaxed_in": "r²SCAN+rVV10", "starting_structure": "a measured one from the Crystallography Open Database"}, "ground_state": {"method": "r²SCAN+rVV10", "program": "our DFT code", "energy_above_hull_meV_per_atom": 0, "magnetic_order": "none"}, "notes_on_the_results": {"notes": ["Charges from +1 to −1 were calculated, in a supercell of 60 atoms whose images lie 11.6 Å apart. There, at one mean-value k-point, away from Γ, VASP relaxed 26 defect structures with PBEsol, and then, with r²SCAN+rVV10, the best at each charge that the defect held. A relaxation stops, often at its first step in the second functional, once it is predicted to gain under 4 meV more in the first or 8 meV in the second, and that gain is counted. One that runs out of steps may have up to 50 meV left. The size correction (after Kumagai and Oba) uses a static permittivity of 13 to 111 by axis. Each of two sites of Sb had its own search through the charges. The numbers here are for the site Sb1, on which the defect costs least in r²SCAN+rVV10, to within 0.05 eV, at a charge of −1.", "VASP then relaxed the perfect cell and three of the defect's structures in HSE06, on the same lattice but without dispersion forces. The perfect cell's atoms moved by up to 0.05 Å, which gained 0.25 eV, and the defect's structures were given the same moves beforehand. The valence-band top is the perfect cell's highest level, moved by r²SCAN's step from its k-point to the true top. The gap of 1.45 eV is HSE06's by our DFT code on r²SCAN's structure, plus the 0.04 eV by which relaxing widened it at the cell's k-point. These values leave out spin–orbit coupling, which narrows the ground state's gap by 0.08 eV.", "With r²SCAN+rVV10, VASP also relaxed the states that are stable or nearly so in a larger supercell, of 120 atoms whose images lie 16.7 Å apart, and corrected them likewise. That changed their energies by +0.01 eV at +1, +0.02 eV at 0 and +0.06 eV at −1. HSE06 wasn't run in that cell, and its energies at those charges are given the same changes.", "As the Fermi level rises through the gap, the defect's charge goes from +1 to −1. (+1/−1) lies 0.88 eV above the valence-band top and 0.57 eV below the conduction-band bottom. It takes more than one electron at once (negative U), and there the charge 0 lies 0.14 eV higher.", "Counting from the valence-band top, the study from r²SCAN+rVV10's energies, in HSE06's gap of 1.41 eV on r²SCAN's structure, has (+1/−1) at 0.81 eV.", "At a charge of +1, it has 3 Se at 2.55 to 2.60 Å, where Sb had 3 Se at 2.63 to 2.66 Å. At a charge of −1, it has 3 Se at 2.55 to 3.04 Å, where Sb had 3 Se at 2.63 to 2.66 Å (of which 1 Se is now 3.54 Å away), and one Se atom has moved 0.7 Å away from the defect's site.", "The defect's own relaxation in HSE06 gained 0.02 eV at +1, 0.02 eV at 0 and 0.03 eV at −1.", "The following capture's numbers are only for information, and aren't settled, since one of its two states isn't counted as stable. At a charge of −1 the defect can capture a hole from the valence-band top, which frees 0.73 eV. The atoms then move, by 5.7 amu^½ Å in mass-weighted distance, and give 0.36 eV to phonons, so the emission peaks at 0.38 eV. Of that relaxation, 0.08 eV is the correction for the cell's size, mostly for the ions' polarisation beyond it. The motion and its forces are only those within the cell. By the forces that set off that motion, the phonons' mean energy is 11 meV, and so the Huang–Rhys factor is 33. That makes the band 0.15 eV wide at half its height in the cold, and 0.32 eV at 300 K. The two states' parabolas cross 0.10 eV up, which is the classical barrier to capture without light. Any error in HSE06's gap passes into these energies. This capture is at the level (0/−1), 0.73 eV above the valence-band top and 0.71 eV below the conduction-band bottom. That isn't among the levels above, since the state at a charge of 0 misses being stable by 0.14 eV where it comes nearest. In that state, with one unpaired electron and 70% of the atoms' spin on one Te and one Se, it has 3 Se at 2.56 to 3.11 Å, where Sb had 3 Se at 2.63 to 2.66 Å.", "The levels on the other site are only for information, and are from r²SCAN+rVV10's energies in the first supercell, counted from HSE06's valence-band top. On Sb2 it costs 0.04 eV less in mid-gap, and has (+1/−1) at 0.92 eV."]}, "run_times": {"this_property": ["Our DFT code, r²SCAN single point (20 atoms, 20 k-points): 16 s on 4 vCPUs (AMD EPYC).", "Our DFT code, r²SCAN single point (20 atoms, 84 k-points): 13 s on 16 vCPUs (AMD EPYC).", "Our DFT code, r²SCAN single point with band energies, 3 runs (20 atoms, 20 k-points): from 10 s (bands at 41 k-points) to 18 s (bands at 59 k-points) on 16 vCPUs (AMD EPYC), summing to 44 s.", "Our DFT code, r²SCAN single point with band energies (20 atoms, 32 k-points, bands at 4 k-points): 24 s on 4 vCPUs (AMD EPYC).", "Our DFT code, HSE06 single point with band energies (20 atoms, 32 k-points, bands at 4 k-points): 4.3 min on 32 vCPUs (AMD EPYC).", "Our DFT code, r²SCAN DFPT Γ-point phonons, permittivity and Born charges with their ground state (20 atoms, 40 k-points, 240-point k-mesh for the density and further k-points of its own for the field's response): 8.1 min on 16 vCPUs (AMD EPYC).", "Our DFT code, r²SCAN DFPT Γ-point phonons with their ground state (20 atoms, 162 k-points): 3.9 min on 16 vCPUs (AMD EPYC).", "pydefect, finite-size charge corrections, 29 runs: 2 to 4 s each on 4 vCPUs, summing to 84 s.", "Its runs, timed or not, include those on the perfect crystal, and the semilocal search for the defect's structures."]}}